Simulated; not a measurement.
{"formula": "Ca2V2O7", "space_group": "C2/m", "property": "surface energy and band edges", "of": {"face": "(0 0 1)", "termination": "half a plane of Ca, with 2 O at 1.08 Å beneath it as cut"}, "method": {"name": "r²SCAN on a slab, with HSE06 for the band edges that are marked so", "program": "dft", "known_error": "In our tests on ten faces, ionisation energies were on average 0.4 eV off in HSE06 and 0.8 in r²SCAN, and up to 1.1 and 1.7 too low (MgO), and seven faces' affinities 0.3 and 0.4 eV off on average, and up to 0.9 and 1.2; the surface energy is untested."}, "notes": ["The band edges are the crystal's own, and leave out the face's states in the gap.", "The cut leaves half of one plane on each side, and a face that ends in a whole plane can have very different values.", "The cut breaks 17.9 Ca–O (2.34 to 2.40 Å) bonds per nm², for the two new faces together.", "The slab is bare and stoichiometric. A learned potential (PET-OMat) chose its cut and starting positions, from which r²SCAN relaxed it, with its middle held. A reconstruction may have been missed.", "The remaining notes are on the crystal's structure and ground state.", "In our tests on thirteen oxides of pentavalent V, the gap in r²SCAN was from 13% narrower than the measured one to 30% wider, and more often wider."], "caution": "Some of these results are doubtful; see the notes after them.", "structure": {"cell": {"a": 7.221, "b": 9.262, "c": 4.951, "beta": 102.31}, "sites": [["Ca", "4g", 0, 0.3054, 0], ["V", "4i", 0.225, 0, 0.4105], ["O", "2c", 0, 0, 0.5], ["O", "4i", 0.3864, 0, 0.7123], ["O", "8j", 0.2408, 0.1503, 0.2227]], "relaxed_in": "r²SCAN", "starting_structure": "a calculated one from the Alexandria database", "slab": {"atoms": 110, "thickness_A": 24.2, "surface_cell": {"a": 7.22, "b": 9.26, "gamma": 90.0}}}, "values": {"surface_energy_J_per_m2": 0.71, "ionisation_energy_eV": 7.94, "electron_affinity_eV": 4.33, "ionisation_energy_hse06_eV": 8.71, "electron_affinity_hse06_eV": 3.93, "gap_at_face_eV": 3.06, "filled_surface_states_above_valence_top_eV": 0.55, "tensile_surface_stress_averaged_over_directions_N_per_m": -0.3, "outer_atoms_move_out_from_slab_middle_A": {"Ca": -1.51}}, "ground_state": {"method": "r²SCAN", "program": "dft", "energy_above_hull_meV_per_atom": 0, "magnetic_order": "none"}, "notes_on_the_results": {"notes": ["Relaxing forms new V–O bonds of 1.79 Å.", "It moves Ca atoms by up to 1.6 Å, so the values are of a face that has rearranged, and may no longer end as it was cut."]}, "run_times": {"this_property": ["The learned potential PET-OMat, first guess at the structure, which DFT may not use (11 atoms): 9 s on 4 vCPUs (AMD EPYC).", "The learned potential PET-OMat, screening and relaxations of candidate slabs, 3 runs (at most 128 atoms): from 79 s (1 face) to 11 min (14 faces) on 16 vCPUs (AMD EPYC), summing to 14 min.", "r²SCAN relaxation in a fixed cell, 6 runs (cell with vacuum): from 15 s (22 atoms, 12 k-points, 6 steps) to 67 s (110 atoms, 6 k-points, 6 steps) on 16 vCPUs (AMD EPYC), summing to 2.8 min.", "r²SCAN single point, 7 runs (cell with vacuum): from 8 s (22 atoms, 20 k-points) to 43 s (110 atoms, 9 k-points) on 16 vCPUs, summing to 2.3 min.", "r²SCAN single point, 5 runs: from 7 s (11 atoms, 90 k-points) to 10 s (22 atoms, 45 k-points) on 4 vCPUs (AMD EPYC), summing to 46 s.", "r²SCAN single point with band energies, 3 runs (cell with vacuum): from 30 s (33 atoms, 20 k-points, bands at 38 k-points) to 78 s (110 atoms, 9 k-points, bands at 14 k-points) on 16 vCPUs (AMD EPYC), summing to 2.4 min.", "r²SCAN single point with band energies, 2 runs (11 atoms, bands at 1 k-point): 6 s (36 k-points) and 7 s (54 k-points) on 4 vCPUs (AMD EPYC).", "HSE06 single point with band energies (11 atoms, 36 k-points, bands at 4 k-points): 14 s on 16 vCPUs (AMD EPYC).", "HSE06 single point, 3 runs (cell with vacuum): from 22 s (22 atoms, 9 k-points) to 81 s (66 atoms, 4 k-points) on 16 vCPUs (AMD EPYC), summing to 2.1 min.", "Together these used 6.4 vCPU-hours.", "These runs were for 3 cuts of its faces together."]}}